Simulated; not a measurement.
{"formula": "Li8N2Se", "space_group": "I4_1md", "property": "elastic stiffness", "method": {"name": "r²SCAN, from the stresses under strains of about 1% with the atoms relaxed, at 0 K", "program": "dft", "known_error": "In our tests of r²SCAN on semiconductors and insulators without moments, the bulk modulus was typically 6% from the measured one (167 crystals), and the shear modulus 4%, mostly too high (57)."}, "notes": ["The constants are the independent ones, in Voigt's notation, with x along a and y in the plane of a and b.", "The first three moduli are a polycrystal's, as Hill's means of Reuss's and Voigt's bounds, and they give the sound speeds and the Debye temperature. The hydrostatic bulk modulus is a single crystal's, in the limit of zero pressure. The minimum conductivity is Cahill's estimate of what vibrations alone would carry in the same solid fully disordered, at high temperature, and isn't the crystal's.", "An elastically stable crystal can still have unstable vibrations.", "The remaining notes are on the crystal's structure and ground state.", "The gap in r²SCAN is typically 20 to 30% too narrow, by our tests."], "structure": {"cell": {"a": 7.02, "c": 9.897}, "sites": [["Li", "4a", 0, 0, 0], ["Li", "4a", 0, 0, 0.4229], ["Li", "8b", 0, 0.1533, 0.1935], ["Li", "16c", 0.1881, 0.2353, 0.5584], ["N", "8b", 0, 0.2685, 0.3841], ["Se", "4a", 0, 0, 0.7349]], "relaxed_in": "r²SCAN", "starting_structure": "a calculated one from the Materials Project"}, "values": {"bulk_modulus_GPa": 52.8, "shear_modulus_GPa": 38.2, "young_modulus_GPa": 92.3, "poisson_ratio": 0.21, "elastically_stable": true, "elastic_constants_GPa": {"C11": 114, "C12": 19.6, "C13": 26.1, "C33": 103, "C44": 35.9, "C66": 33.9}, "density_g_per_cm3": 2.21, "hydrostatic_bulk_modulus_GPa": 52.8, "bulk_modulus_bounds_GPa": [52.8, 52.8], "shear_modulus_bounds_GPa": [37.9, 38.4], "universal_anisotropy_index": 0.07, "bulk_over_shear_modulus": 1.38, "young_moduli_along_x_y_z_GPa": [106, 106, 92.6], "linear_compressibilities_along_x_y_z_per_TPa": [6.18, 6.18, 6.59], "longitudinal_sound_speed_km_per_s": 6.85, "transverse_sound_speed_km_per_s": 4.15, "mean_sound_speed_km_per_s": 4.59, "debye_temperature_K": 613, "minimum_lattice_thermal_conductivity_W_per_m_K": 1.7}, "ground_state": {"method": "r²SCAN", "program": "dft", "energy_above_hull_meV_per_atom": 0, "magnetic_order": "none"}, "run_times": {"this_property": ["r²SCAN relaxation in a fixed cell for the elastic constants, 5 runs (22 atoms, 75 k-points): from 11 s (3 steps) to 22 s (4 steps) on 16 vCPUs (AMD EPYC), summing to 84 s."]}}